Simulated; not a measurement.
{"formula": "ZnTiW(PO4)3", "space_group": "R3c", "property": "band gap and magnetic moments under pressure", "method": {"name": "r²SCAN+U (U = 1.4 eV on Ti and 3 eV on W), from cells of slightly less and more volume with the shape and atoms relaxed, at 0 K", "program": "dft", "known_error": "In our tests of r²SCAN on nine mostly stiff crystals without moments, the gap's dE/d ln V was on average 1.0 eV from the measured one and its dE/dP 7 meV per GPa, though a soft crystal's error per GPa can be many times that, and those tests say nothing of a magnet's slopes."}, "notes": ["The slopes leave out spin–orbit coupling, which can change them.", "The remaining notes are on the crystal's structure and ground state.", "The gap in r²SCAN+U may be too narrow, but a U on Mo or W can also open a gap in a crystal that is really a metal.", "The magnetic orders were compared without spin–orbit coupling, which is strong on W, and can change which is lowest.", "r²SCAN+U can choose the wrong magnetic order, or give one to a crystal that really has none."], "caution": "Some of these results are doubtful; see the notes after them.", "structure": {"cell": {"a": 8.681, "c": 20.747}, "sites": [["Zn", "6a", 0, 0, -0.0012], ["Ti", "6a", 0, 0, 0.1443], ["W", "6a", 0, 0, 0.3571], ["P", "18b", 0.0085, 0.3015, 0.2488], ["O", "18b", 0.0017, 0.1907, 0.189], ["O", "18b", 0.0091, 0.1866, 0.9237], ["O", "18b", 0.0217, 0.2151, 0.3092], ["O", "18b", 0.1744, 0.4885, 0.2397]], "relaxed_in": "r²SCAN+U (U = 1.4 eV on Ti and 3 eV on W)", "starting_structure": "a calculated one from the Alexandria database"}, "values": {"gap_slope_with_pressure_meV_per_GPa": -0.9, "gap_slope_with_log_volume_eV": 0.12, "least_direct_gap_slope_with_log_volume_eV": 0.12, "log_moment_slope_with_log_volume": 0.1, "hydrostatic_bulk_modulus_GPa": 135}, "ground_state": {"method": "r²SCAN+U", "program": "dft", "energy_above_hull_meV_per_atom": 57, "band_gap_eV": 0.52, "band_gap_with_spin_orbit_eV": 0.45, "magnetic_order": "ferromagnetic", "kind_of_order_is_decided_in_this_method": false}, "notes_on_the_results": {"notes": ["With 2% less and more volume (steps of 0.02 in ln V), and the shape and atoms relaxed, in the same magnetic order, the pressure changes by +2.84 and −2.57 GPa, which is a bulk modulus of 135 GPa. Each 1% of volume changes a by 0.24% and c by 0.52%.", "The r²SCAN+U gap changes by 0 meV when squeezed and by +4 meV when stretched, so dE/d ln V is 0.12 eV and dE/dP is −0.9 meV per GPa. The two sides differ, so that slope is rough.", "The gap stays direct, so the least direct gap has nearly the same slope.", "The integral of the spin density's size, which is 0.18 μB per atom, changes by −0.21% when squeezed and by +0.18% when stretched, so d ln m/d ln V is 0.10. The net moment doesn't change.", "A slope of under 1 eV in the volume is within the method's error, so even its sign is unsure.", "The remaining notes are on the crystal's structure and ground state.", "Started from a learned potential's guess instead, DFT relaxes the crystal into another form, with space group Cc and 12.58 Å³ per atom, which is 16 meV per atom lower, and which the energy above the hull doesn't count.", "The lowest calculated mixture of competing phases rests on the fitted energy of W, with which that metal's compounds are usually off by 0.1 eV for each of its atoms, and seldom by over 0.3. Alloys and other metal-rich compounds of W are left out in r²SCAN+U, and one of them might lower the mixture.", "The magnetic order is undecided, since the lowest states are too close to rank with confidence.", "The gap depends on the order: in r²SCAN+U and on the same k-points, another state, with opposed spins and no net moment, has a gap that is 0.18 eV wider."]}, "run_times": {"this_property": ["r²SCAN+U relaxation in a fixed cell, 5 runs (36 atoms, 108 k-points, spin-polarised): from 38 s (2 steps) to 1.7 min (6 steps) on 16 vCPUs, summing to 5.9 min.", "r²SCAN+U single point with band energies, 3 runs (36 atoms, 108 k-points, bands at 24 k-points, spin-polarised): 32 to 76 s each on 16 vCPUs, summing to 2.4 min.", "Together these used 2.2 vCPU-hours."]}}